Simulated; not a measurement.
{"material": "Sb(0001) on Al-ended V₂AlC(0001) (211 MAX structure)", "family": "metal films on conducting carbides and nitrides", "design": {"metal": "Sb(0001)", "substrate": "V2AlC(0001):Al"}, "interface": "Sb(0001) on Al-ended V₂AlC(0001) (211 MAX structure)", "metal_structure": "α-arsenic", "model": "A clean film on a clean face, at 0 K. It is strained to a common cell with at least six of its atoms to a layer, and never to a smaller one or a multiple of that, even where the two lattices match, so it usually meets the face at many different sites. The work of adhesion is the work to part them, or twice the metal's surface energy if that is less. The contact angle follows from it by the Young–Dupré equation.", "method": "r²SCAN+rVV10 with PAW at 450 eV, in the DFT code. The learned potential PET-MAD searched for the face's reconstruction and the film's placing, and DFT relaxed the lowest that it found, with the ceramic's lower half held and the film's outer layers rigid. There is no dipole correction. Each material's crystal and surface energy, and an insulator's band edges, were calculated once beforehand, and aren't among this design's timed runs.", "check_against_measurements": {"summary": "The work of adhesion was compared with published wetting, mostly read at second hand (Samsonov 1980, Xiao 1996, Nicholas 1998, Frage 2002, and others). Nearly all is of liquid drops, whose works were divided by 0.78, the median ratio of the liquids' measured tensions to the calculated surface energies. Only six pairs on these crystals were scored, too few for a verdict. Changes between Ag, Cu, Co and Ni on TiN were 0.89 J/m² off, against 1.68 for predicting none. The one change of substrate was 2.7 J/m² off, against a single doubtful angle for Co on ZrN, so the least change is supported only for a change of metal. On TiN and TiC, Ag, Cu, Co and Sn came out 0.5 to 1.2 J/m² too high. Pairs that reacted in the laboratory or were disputed were left out, though some are allowed here, such as Co on TiC. The angle was not scored, and the height is unchecked. Those six are all on the rock salt structure. Two that were found later, Cu on Mo₂C and Ag on Ti₂SnC, were missed by 0.1 and 0.2 J/m². The second was calculated to wet fully, so its value is just twice silver's surface energy. The other structures are unchecked, as are films of Sb, Bi and compounds.", "properties": {"work of adhesion": {"bar": "missed, with an error in a change of 1.30 J/m² where at most 0.45 was allowed, on 4 independent changes where 8 were needed", "least_change_taken_as_resolved": "1.5 J/m²"}}}, "warnings": ["This face's ending names its highest atoms, or an ionic crystal's highest cation, which needn't make up its whole outer plane."], "work_of_adhesion_J_per_m2": 0.6, "work_to_part_J_per_m2": 0.9, "work_to_part_before_sides_relax_J_per_m2": 1.04, "work_to_part_by_PET_MAD_J_per_m2": 0.58, "given_back_as_sides_relax_J_per_m2": {"film": 0.12, "ceramic": 0.02}, "contact_angle_degrees": 0, "metal_surface_energy_J_per_m2": 0.3, "ceramic_surface_energy_mean_of_both_faces_J_per_m2": 2.72, "first_layer_above_highest_ceramic_atom_angstrom": 2.42, "first_layer_to_nearest_ceramic_atom": {"Sb–Al": {"least_angstrom": 2.72, "mean_angstrom": 2.75, "film_atoms": 7, "film_atoms_near_the_least": 7, "near_means_within_angstrom": 0.35}, "Sb–V": {"least_angstrom": 4.45, "mean_angstrom": 4.7, "film_atoms": 7, "film_atoms_near_the_least": 6, "near_means_within_angstrom": 0.35}, "Sb–C": {"least_angstrom": 5.74, "mean_angstrom": 5.81, "film_atoms": 7, "film_atoms_near_the_least": 6, "near_means_within_angstrom": 0.35}}, "in_the_top_angstrom_of_a_cell_of_the_bare_face": "1 Al", "area_angstrom2": 114.9, "film_principal_strains": [0.0061, 0.0061], "angle_as_laid_between_film_shortest_in_plane_bond_and_face_shortest_repeat_degrees": 19.1, "k_mesh": [3, 3, 1], "crystals": ["V₂AlC is indexed in P63/mmc, with a = 2.880 Å, c = 13.098 Å, as DFT relaxed it. It started from the Materials Project's entry mp-1025497, which PET-MAD relaxed first.", "Sb is indexed in R-3m, with a = 4.328 Å, c = 11.344 Å, as DFT relaxed it. It started from the Crystallography Open Database's entry 9009655, which PET-MAD relaxed first."], "structure_relaxed_by_PET_MAD": {"cell_angstrom": [[11.52, 0.0, 0.0], [5.76, 9.977, 0.0], [0.0, 0.0, 33.386]], "elements": ["Al", "Al", "Al", "Al", "Al", "Al", "Al", "Al", "Al", "Al", "Al", "Al", "Al", "Al", "Al", "Al", "V", "V", "V", "V", "V", "V", "V", "V", "V", "V", "V", "V", "V", "V", "V", "V", "C", "C", "C", "C", "C", "C", "C", "C", "C", "C", "C", "C", "C", "C", "C", "C", "V", "V", "V", "V", "V", "V", "V", "V", "V", "V", "V", "V", "V", "V", "V", "V", "Al", "Al", "Al", "Al", "Al", "Al", "Al", "Al", "Al", "Al", "Al", "Al", "Al", "Al", "Al", "Al", "V", "V", "V", "V", "V", "V", "V", "V", "V", "V", "V", "V", "V", "V", "V", "V", "C", "C", "C", "C", "C", "C", "C", "C", "C", "C", "C", "C", "C", "C", "C", "C", "V", "V", "V", "V", "V", "V", "V", "V", "V", "V", "V", "V", "V", "V", "V", "V", "Sb", "Sb", "Sb", "Sb", "Sb", "Sb", "Sb", "Sb", "Sb", "Sb", "Sb", "Sb", "Sb", "Sb", "Sb", "Sb", "Sb", "Sb", "Sb", "Sb", "Sb", "Sb", "Sb", "Sb", "Sb", "Sb", "Sb", "Sb", "Sb", "Sb", "Sb", "Sb", "Sb", "Sb", "Sb", "Sb", "Sb", "Sb", "Sb", "Sb", "Sb", "Sb"], "positions_angstrom": [[5.793, 8.331, 16.414], [1.411, 0.819, 16.425], [2.812, 3.279, 16.378], [4.346, 5.797, 16.427], [8.636, 8.271, 16.412], [4.308, 0.822, 16.467], [5.73, 3.32, 16.403], [7.165, 5.839, 16.413], [11.54, 8.275, 16.402], [7.196, 0.824, 16.411], [8.644, 3.331, 16.461], [10.079, 5.847, 16.428], [14.409, 8.301, 16.466], [10.09, 0.858, 16.4], [11.513, 3.406, 16.378], [13.035, 5.776, 16.375], [7.204, 9.149, 14.295], [2.873, 1.646, 14.305], [4.316, 4.15, 14.275], [5.754, 6.651, 14.294], [10.082, 9.143, 14.303], [5.753, 1.661, 14.302], [7.201, 4.154, 14.303], [8.642, 6.643, 14.294], [12.964, 9.135, 14.301], [8.644, 1.666, 14.3], [10.072, 4.169, 14.303], [11.527, 6.647, 14.275], [15.839, 9.145, 14.305], [11.518, 1.668, 14.272], [12.961, 4.154, 14.274], [14.418, 6.65, 14.304], [11.517, -0.002, 13.158], [12.961, 2.49, 13.147], [14.4, 4.988, 13.147], [15.841, 7.485, 13.158], [2.881, -0.006, 13.159], [4.316, 2.486, 13.159], [5.76, 4.985, 13.158], [7.199, 7.481, 13.158], [5.762, -0.002, 13.166], [7.196, 2.49, 13.165], [8.635, 4.987, 13.158], [10.079, 7.482, 13.158], [8.638, 0.001, 13.165], [10.074, 2.499, 13.158], [11.517, 4.986, 13.147], [12.966, 7.48, 13.159], [5.759, 8.313, 12.029], [1.44, 0.824, 12.025], [2.881, 3.316, 12.022], [4.322, 5.818, 12.025], [8.641, 8.309, 12.029], [4.321, 0.825, 12.032], [5.761, 3.319, 12.03], [7.197, 5.815, 12.029], [11.52, 8.314, 12.03], [7.198, 0.828, 12.034], [8.635, 3.322, 12.031], [10.076, 5.817, 12.025], [14.401, 8.313, 12.031], [10.075, 0.827, 12.029], [11.513, 3.324, 12.022], [12.964, 5.82, 12.023], [7.2, 9.145, 9.853], [2.88, 1.663, 9.853], [4.32, 4.157, 9.853], [5.76, 6.651, 9.853], [10.08, 9.145, 9.853], [5.76, 1.663, 9.853], [7.2, 4.157, 9.853], [8.64, 6.651, 9.853], [12.96, 9.145, 9.853], [8.64, 1.663, 9.853], [10.08, 4.157, 9.853], [11.52, 6.651, 9.853], [15.84, 9.145, 9.853], [11.52, 1.663, 9.853], [12.96, 4.157, 9.853], [14.4, 6.651, 9.853], [5.758, 8.315, 7.694], [1.438, 0.833, 7.694], [2.878, 3.327, 7.694], [4.318, 5.821, 7.694], [8.638, 8.315, 7.694], [4.318, 0.833, 7.694], [5.758, 3.327, 7.694], [7.198, 5.821, 7.694], [11.518, 8.315, 7.694], [7.198, 0.833, 7.694], [8.638, 3.327, 7.694], [10.078, 5.821, 7.694], [14.398, 8.315, 7.694], [10.078, 0.833, 7.694], [11.518, 3.327, 7.694], [12.958, 5.821, 7.694], [11.518, 0.002, 6.545], [12.958, 2.496, 6.545], [14.398, 4.99, 6.545], [15.838, 7.484, 6.545], [2.878, 0.002, 6.545], [4.318, 2.496, 6.545], [5.758, 4.99, 6.545], [7.198, 7.484, 6.545], [5.758, 0.002, 6.545], [7.198, 2.496, 6.545], [8.638, 4.99, 6.545], [10.078, 7.484, 6.545], [8.638, 0.002, 6.545], [10.078, 2.496, 6.545], [11.518, 4.99, 6.545], [12.958, 7.484, 6.545], [7.198, 9.148, 5.5], [2.878, 1.665, 5.5], [4.318, 4.159, 5.5], [5.758, 6.653, 5.5], [10.078, 9.148, 5.5], [5.758, 1.665, 5.5], [7.198, 4.159, 5.5], [8.638, 6.653, 5.5], [12.958, 9.148, 5.5], [8.638, 1.665, 5.5], [10.078, 4.159, 5.5], [11.518, 6.653, 5.5], [15.838, 9.148, 5.5], [11.518, 1.665, 5.5], [12.958, 4.159, 5.5], [14.398, 6.653, 5.5], [19.647, 4.994, 18.894], [12.002, 6.511, 18.781], [16.188, 7.896, 18.91], [24.53, 10.779, 19.104], [20.453, 9.446, 18.91], [17.204, 12.014, 18.741], [15.55, 3.793, 18.768], [18.755, 7.45, 20.48], [22.835, 8.919, 20.53], [15.469, 10.232, 20.53], [18.001, 3.197, 20.532], [19.644, 11.793, 20.493], [10.576, 4.521, 20.485], [14.546, 6.023, 20.494], [8.886, 2.693, 22.595], [13.0, 4.118, 22.595], [17.114, 5.544, 22.595], [13.823, 8.394, 22.595], [21.228, 6.969, 22.595], [17.937, 9.819, 22.595], [22.051, 11.245, 22.595], [19.583, 5.069, 24.105], [12.177, 6.494, 24.105], [16.291, 7.919, 24.105], [24.52, 10.77, 24.105], [20.406, 9.344, 24.105], [17.114, 12.195, 24.105], [15.468, 3.643, 24.105], [18.76, 7.444, 26.376], [22.874, 8.869, 26.376], [15.468, 10.294, 26.376], [17.937, 3.168, 26.376], [19.583, 11.72, 26.376], [10.531, 4.594, 26.376], [14.646, 6.019, 26.376], [8.886, 2.693, 27.886], [13.0, 4.118, 27.886], [17.114, 5.544, 27.886], [13.823, 8.394, 27.886], [21.228, 6.969, 27.886], [17.937, 9.819, 27.886], [22.051, 11.245, 27.886]]}, "structure_relaxed_by_DFT": {"cell_angstrom": [[11.52, 0.0, 0.0], [5.76, 9.977, 0.0], [0.0, 0.0, 33.386]], "elements": ["Al", "Al", "Al", "Al", "Al", "Al", "Al", "Al", "Al", "Al", "Al", "Al", "Al", "Al", "Al", "Al", "V", "V", "V", "V", "V", "V", "V", "V", "V", "V", "V", "V", "V", "V", "V", "V", "C", "C", "C", "C", "C", "C", "C", "C", "C", "C", "C", "C", "C", "C", "C", "C", "V", "V", "V", "V", "V", "V", "V", "V", "V", "V", "V", "V", "V", "V", "V", "V", "Al", "Al", "Al", "Al", "Al", "Al", "Al", "Al", "Al", "Al", "Al", "Al", "Al", "Al", "Al", "Al", "V", "V", "V", "V", "V", "V", "V", "V", "V", "V", "V", "V", "V", "V", "V", "V", "C", "C", "C", "C", "C", "C", "C", "C", "C", "C", "C", "C", "C", "C", "C", "C", "V", "V", "V", "V", "V", "V", "V", "V", "V", "V", "V", "V", "V", "V", "V", "V", "Sb", "Sb", "Sb", "Sb", "Sb", "Sb", "Sb", "Sb", "Sb", "Sb", "Sb", "Sb", "Sb", "Sb", "Sb", "Sb", "Sb", "Sb", "Sb", "Sb", "Sb", "Sb", "Sb", "Sb", "Sb", "Sb", "Sb", "Sb", "Sb", "Sb", "Sb", "Sb", "Sb", "Sb", "Sb", "Sb", "Sb", "Sb", "Sb", "Sb", "Sb", "Sb"], "positions_angstrom": [[5.773, 8.364, 16.348], [1.386, 0.824, 16.39], [2.821, 3.308, 16.316], [4.355, 5.775, 16.387], [8.681, 8.273, 16.35], [4.319, 0.84, 16.408], [5.721, 3.345, 16.347], [7.143, 5.801, 16.351], [11.523, 8.268, 16.348], [7.196, 0.829, 16.345], [8.651, 3.321, 16.402], [10.099, 5.874, 16.391], [14.39, 8.302, 16.406], [10.105, 0.862, 16.346], [11.524, 3.383, 16.311], [13.004, 5.783, 16.309], [7.21, 9.145, 14.254], [2.88, 1.649, 14.26], [4.311, 4.156, 14.241], [5.753, 6.661, 14.251], [10.077, 9.148, 14.258], [5.759, 1.657, 14.253], [7.203, 4.157, 14.257], [8.632, 6.64, 14.252], [12.963, 9.148, 14.251], [8.631, 1.664, 14.251], [10.065, 4.165, 14.256], [11.522, 6.645, 14.24], [15.835, 9.141, 14.259], [11.521, 1.669, 14.24], [12.958, 4.156, 14.22], [14.41, 6.658, 14.256], [11.52, -0.001, 13.13], [12.963, 2.49, 13.116], [14.4, 4.993, 13.114], [15.839, 7.486, 13.12], [2.881, -0.002, 13.122], [4.318, 2.489, 13.127], [5.758, 4.99, 13.128], [7.199, 7.483, 13.126], [5.76, -0.003, 13.126], [7.195, 2.495, 13.125], [8.635, 4.987, 13.119], [10.077, 7.481, 13.129], [8.64, 0.002, 13.126], [10.073, 2.497, 13.127], [11.513, 4.986, 13.114], [12.963, 7.485, 13.125], [5.761, 8.316, 11.998], [1.441, 0.829, 11.996], [2.881, 3.321, 11.992], [4.32, 5.822, 11.994], [8.639, 8.311, 11.998], [4.32, 0.829, 11.999], [5.758, 3.325, 11.998], [7.195, 5.821, 11.997], [11.518, 8.314, 11.998], [7.198, 0.831, 11.996], [8.636, 3.325, 11.998], [10.075, 5.819, 11.994], [14.399, 8.317, 11.998], [10.078, 0.831, 11.998], [11.514, 3.324, 11.991], [12.96, 5.824, 11.991], [7.2, 9.145, 9.853], [2.88, 1.663, 9.853], [4.32, 4.157, 9.853], [5.76, 6.651, 9.853], [10.08, 9.145, 9.853], [5.76, 1.663, 9.853], [7.2, 4.157, 9.853], [8.64, 6.651, 9.853], [12.96, 9.145, 9.853], [8.64, 1.663, 9.853], [10.08, 4.157, 9.853], [11.52, 6.651, 9.853], [15.84, 9.145, 9.853], [11.52, 1.663, 9.853], [12.96, 4.157, 9.853], [14.4, 6.651, 9.853], [5.758, 8.315, 7.694], [1.438, 0.833, 7.694], [2.878, 3.327, 7.694], [4.318, 5.821, 7.694], [8.638, 8.315, 7.694], [4.318, 0.833, 7.694], [5.758, 3.327, 7.694], [7.198, 5.821, 7.694], [11.518, 8.315, 7.694], [7.198, 0.833, 7.694], [8.638, 3.327, 7.694], [10.078, 5.821, 7.694], [14.398, 8.315, 7.694], [10.078, 0.833, 7.694], [11.518, 3.327, 7.694], [12.958, 5.821, 7.694], [11.518, 0.002, 6.545], [12.958, 2.496, 6.545], [14.398, 4.99, 6.545], [15.838, 7.484, 6.545], [2.878, 0.002, 6.545], [4.318, 2.496, 6.545], [5.758, 4.99, 6.545], [7.198, 7.484, 6.545], [5.758, 0.002, 6.545], [7.198, 2.496, 6.545], [8.638, 4.99, 6.545], [10.078, 7.484, 6.545], [8.638, 0.002, 6.545], [10.078, 2.496, 6.545], [11.518, 4.99, 6.545], [12.958, 7.484, 6.545], [7.198, 9.148, 5.5], [2.878, 1.665, 5.5], [4.318, 4.159, 5.5], [5.758, 6.653, 5.5], [10.078, 9.148, 5.5], [5.758, 1.665, 5.5], [7.198, 4.159, 5.5], [8.638, 6.653, 5.5], [12.958, 9.148, 5.5], [8.638, 1.665, 5.5], [10.078, 4.159, 5.5], [11.518, 6.653, 5.5], [15.838, 9.148, 5.5], [11.518, 1.665, 5.5], [12.958, 4.159, 5.5], [14.398, 6.653, 5.5], [19.693, 5.007, 18.844], [12.013, 6.494, 18.736], [16.184, 7.856, 18.858], [24.525, 10.778, 19.066], [20.412, 9.477, 18.864], [17.219, 12.024, 18.678], [15.53, 3.769, 18.722], [18.754, 7.453, 20.436], [22.802, 8.918, 20.445], [15.478, 10.211, 20.447], [18.015, 3.218, 20.453], [19.644, 11.814, 20.47], [10.585, 4.508, 20.454], [14.531, 6.011, 20.449], [8.887, 2.695, 22.566], [13.001, 4.12, 22.566], [17.116, 5.546, 22.566], [13.824, 8.396, 22.566], [21.23, 6.971, 22.566], [17.938, 9.821, 22.566], [22.053, 11.246, 22.566], [19.584, 5.07, 24.076], [12.178, 6.496, 24.076], [16.293, 7.921, 24.076], [24.521, 10.771, 24.076], [20.407, 9.346, 24.076], [17.116, 12.196, 24.076], [15.47, 3.645, 24.076], [18.761, 7.446, 26.347], [22.876, 8.871, 26.347], [15.47, 10.296, 26.347], [17.938, 3.17, 26.347], [19.584, 11.721, 26.347], [10.533, 4.595, 26.347], [14.647, 6.021, 26.347], [8.887, 2.695, 27.857], [13.001, 4.12, 27.857], [17.116, 5.546, 27.857], [13.824, 8.396, 27.857], [21.23, 6.971, 27.857], [17.938, 9.821, 27.857], [22.053, 11.246, 27.857]]}, "work_of_adhesion_is_capped": "The calculated work to part is larger than the metal's own work of cohesion, so the work of adhesion is the latter. The work to part is the interface's, and a margin of under about 0.1 J/m² doesn't settle which would break first.", "run_times": ["search of a film's placings with PET-MAD (170 atoms): 46 s on 16 vCPUs (AMD EPYC).", "r²SCAN+rVV10 relaxation of a slab, 5 runs (42 to 170 atoms): 39 to 756 s each on 16 vCPUs (AMD EPYC)."]}